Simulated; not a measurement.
{"material": "amorphous SiO₂/largely crystalline HfO₂ with an oxide layer of Sn", "family": "dipole layers between amorphous silica and largely crystalline hafnia", "design": {"dopant": "Sn", "codopant": null, "share": 50}, "added_cations_1e14_per_cm2": {"Sn": 7.26}, "method": "Learned potentials made this structure. NEP89 quenched the two films, and PET-MAD relaxed them, and then, with every mass set to 25 u, melted the middle of the stack at 5000 K, held it at 3200 K for 4.5 ps, cooled it to 1400 K in 9 ps and then to 100 K, and relaxed it. r²SCAN at 500 eV (PAW, Γ point, dipole correction) then relaxed it for up to 12 steps, towards 0.12 eV/Å. Atoms tagged 0 stayed where the potentials put them, and those tagged 2 moved as one body. The undoped stacks' and crystalline oxides' values were calculated beforehand in the DFT code, with the same PAW files. A threshold shift is the vacuum step of a blank, which is the same stack with a layer of HfO₂, less this stack's.", "check_against_measurements": "This method missed its check: for six elements, differences between mean shifts were 0.32 V off, where 0.25 was allowed and predicting no change gives 0.44. That supports a large change's direction, and not its size. The other quantities are unchecked. No measured shift was compared for Sn.", "limits": "There is no silicon channel, gate metal or fixed charge, and the layer was put at the interface by hand. The potentials have no explicit long-range electrostatics. PET-MAD's energies favour large dipoles more than r²SCAN's do, so it probably exaggerates differences between layers. The slab's free faces can set its gap. The melt's height is fixed by an assumed volume for each oxide, which the added thickness mostly repeats.", "note": "This is one small glass. Its step scatters from glass to glass by 0.6 to 1.2 V, depending on the layer, so only the mean of many is a prediction. A state's shares are as the DFT code divides it among the atoms, and another division would give other shares.", "zero_of_the_shifts": "The blank only adds HfO₂ to HfO₂, which should shift nothing, yet its vacuum step lies 0.26 ± 0.05 V from that of the stack with no layer, for an unknown cause. So the zero of these shifts is unsure by about that much, and those from the blank were mostly more negative than the measured ones. This layer's mean shift is negative from the blank and positive from the stack with no layer, so the calculation doesn't show which way it moves a threshold.", "threshold_shift_of_all_cells_V": {"mean": -0.005, "standard_error": 0.066, "cells": 121, "mean_from_the_stack_with_no_layer": 0.246}, "r2SCAN": {"vacuum_step_hafnia_less_silica_eV": -1.017, "slab_gap_eV": 2.67, "highest_filled_state_shares": {"O": 0.95, "Si": 0.0, "Hf": 0.05, "Sn": 0.0}, "lowest_empty_state_shares": {"O": 0.59, "Si": 0.02, "Hf": 0.03, "Sn": 0.36}, "threshold_shift_V": -0.411, "largest_force_left_eV_per_angstrom": 0.061, "dopants": {"Sn": {"effective_coordination_number": 4.79, "oxygen_bond_angstrom": 2.032, "share_of_its_oxygens_on_Si": 0.4, "share_of_its_oxygens_on_Hf": 0.4}}, "Si_O_Si_bridges": 43, "oxygens_on_one_Si": 10, "O_O_bonds": 0}, "structure_from_the_learned_potentials": {"cell_angstrom": [10.5, 10.5, 29.0], "elements": "O Si Si Si O O O Si O O O Si Si O Si O Si Si Si O Si O O Si O O O Si Si O O O O O Si O O Si O O Si O O O O Si O O Si O O O O Si O Si O O O Si Si O O Si O O O O O O O O O O O O O O O Hf O O O Hf O O O Hf O O Hf O Hf O O O O Hf O O O Hf O O Hf O O Hf Hf Hf O O O Hf O Hf O O O O O Hf Hf Hf Hf O O O Hf Hf O O Hf O O O Hf Hf Hf O Hf O O O O O O O Sn Sn O O O O Sn O O O Sn Sn Sn O O Sn Sn O O O", "tags": "001111000001101110010001101001100011101001111100110101001111100011011110122121111112121212212111211222211221211221212212121221111222122211212221111111111111111111111111", "positions_angstrom": [[3.377, 3.662, 5.731], [4.443, 4.417, 6.715], [7.313, 6.806, 8.821], [3.572, 8.102, 13.046], [0.941, 5.665, 11.166], [3.811, 4.193, 12.755], [4.053, 10.207, 8.18], [3.452, 9.07, 7.177], [10.32, 10.194, 5.545], [0.429, 7.787, 6.828], [9.6, 4.135, 7.043], [6.55, 9.346, 12.95], [4.849, 0.287, 9.435], [0.727, 4.237, 5.088], [7.249, 1.87, 13.01], [5.222, 1.847, 9.23], [1.231, 7.277, 11.207], [1.226, 7.245, 8.177], [0.24, 4.218, 8.161], [5.964, 2.664, 12.505], [5.361, 7.169, 6.66], [0.87, 9.965, 8.0], [9.397, 2.346, 5.054], [9.809, 7.143, 13.445], [0.955, 1.084, 9.844], [4.699, 8.564, 6.273], [9.047, 0.03, 9.462], [9.644, 3.925, 5.456], [10.428, 0.563, 8.675], [2.751, 7.652, 11.676], [8.141, 8.183, 9.159], [4.219, 6.012, 6.592], [7.773, 5.666, 7.687], [6.551, 6.678, 5.668], [2.352, 1.263, 10.678], [5.162, 4.154, 10.53], [10.286, 3.796, 9.635], [0.819, 9.331, 6.5], [2.677, 9.084, 13.928], [2.749, 7.837, 8.015], [1.814, 3.294, 5.934], [7.543, 9.315, 11.627], [3.633, 0.232, 10.55], [7.006, 8.706, 14.405], [8.43, 1.628, 11.925], [5.297, 4.093, 12.132], [6.019, 4.172, 6.323], [0.948, 5.666, 8.273], [7.8, 9.566, 9.989], [6.287, 10.072, 9.604], [9.992, 1.498, 7.422], [0.208, 7.888, 12.311], [1.41, 1.772, 5.524], [4.352, 3.164, 9.564], [2.364, 9.515, 6.049], [7.235, 5.285, 6.178], [6.381, 5.219, 12.559], [2.94, 2.723, 10.234], [0.867, 7.781, 9.699], [10.42, 4.421, 11.143], [7.708, 5.763, 11.788], [4.112, 3.984, 8.24], [5.928, 7.349, 8.188], [10.37, 1.303, 5.84], [7.226, 6.141, 10.288], [2.001, 1.294, 12.259], [1.483, 3.366, 7.532], [9.705, 7.839, 14.942], [6.622, 0.438, 13.53], [8.888, 4.666, 11.605], [0.545, 3.337, 12.174], [8.346, 4.826, 5.061], [1.827, 0.199, 16.477], [3.403, 5.309, 22.128], [10.402, 0.058, 22.125], [8.646, 3.944, 20.101], [6.902, 7.837, 21.938], [5.047, 1.428, 20.27], [3.375, 9.734, 18.483], [3.383, 8.232, 19.86], [5.147, 6.724, 20.3], [1.777, 1.451, 20.082], [8.345, 6.905, 12.734], [10.403, 3.835, 23.514], [1.523, 9.172, 19.999], [8.651, 2.542, 23.885], [8.726, 6.655, 20.246], [1.652, 1.172, 22.408], [3.358, 6.851, 18.445], [5.152, 7.794, 23.894], [3.403, 3.834, 23.511], [1.712, 5.911, 16.455], [5.154, 1.171, 22.408], [10.306, 9.455, 18.174], [1.481, 6.679, 20.234], [10.2, 6.723, 18.01], [3.401, 2.583, 21.925], [8.652, 5.279, 18.574], [5.324, 9.178, 19.924], [1.656, 4.982, 23.945], [3.402, 0.056, 22.122], [8.652, 6.427, 22.425], [1.652, 2.541, 23.879], [5.219, 0.253, 16.409], [1.672, 5.432, 18.644], [8.653, 10.238, 23.942], [10.403, 5.311, 22.132], [6.946, 7.953, 19.795], [10.402, 9.091, 23.521], [1.478, 0.105, 18.406], [5.267, 3.978, 19.842], [5.152, 2.54, 23.88], [10.395, 2.587, 21.927], [5.015, 5.585, 18.524], [5.153, 4.981, 23.944], [10.324, 8.063, 19.729], [10.394, 7.838, 21.939], [8.65, 7.795, 23.9], [6.933, 6.473, 18.419], [6.901, 2.585, 21.926], [7.052, 9.359, 17.791], [8.652, 1.175, 22.411], [6.933, 2.782, 19.84], [5.155, 6.423, 22.422], [6.904, 3.834, 23.513], [10.39, 10.468, 13.684], [0.006, 5.723, 13.93], [8.816, 4.855, 16.363], [5.184, 0.166, 18.554], [3.403, 9.09, 23.517], [6.904, 5.31, 22.13], [1.654, 10.237, 23.939], [10.48, 2.838, 19.832], [5.151, 10.237, 23.94], [1.65, 7.795, 23.892], [8.654, 4.983, 23.946], [8.704, 0.247, 18.557], [3.451, 2.874, 19.764], [6.903, 9.089, 23.52], [1.729, 3.973, 20.141], [1.653, 6.424, 22.422], [6.903, 0.057, 22.125], [3.4, 7.835, 21.937], [10.347, 1.501, 18.323], [8.301, 0.989, 16.401], [3.424, 1.323, 14.386], [3.834, 1.796, 17.992], [8.562, 9.206, 19.963], [6.989, 10.04, 15.85], [2.478, 2.936, 13.463], [8.709, 1.415, 20.287], [10.497, 4.264, 18.368], [5.051, 8.773, 12.625], [6.894, 1.303, 18.523], [10.294, 6.17, 15.907], [8.246, 2.591, 14.164], [5.084, 5.785, 16.542], [5.913, 2.931, 15.512], [10.03, 1.82, 13.12], [4.239, 2.063, 16.041], [1.676, 0.143, 14.549], [7.252, 3.791, 17.99], [0.902, 2.277, 14.529], [7.754, 3.047, 16.155], [3.485, 5.675, 15.503], [3.141, 3.722, 15.31], [3.818, 6.763, 13.934], [3.331, 4.329, 18.251]]}, "structure_after_r2SCAN": {"cell_angstrom": [10.5, 10.5, 29.0], "elements": "O Si Si Si O O O Si O O O Si Si O Si O Si Si Si O Si O O Si O O O Si Si O O O O O Si O O Si O O Si O O O O Si O O Si O O O O Si O Si O O O Si Si O O Si O O O O O O O O O O O O O O O Hf O O O Hf O O O Hf O O Hf O Hf O O O O Hf O O O Hf O O Hf O O Hf Hf Hf O O O Hf O Hf O O O O O Hf Hf Hf Hf O O O Hf Hf O O Hf O O O Hf Hf Hf O Hf O O O O O O O Sn Sn O O O O Sn O O O Sn Sn Sn O O Sn Sn O O O", "tags": "001111000001101110010001101001100011101001111100110101001111100011011110122121111112121212212111211222211221211221212212121221111222122211212221111111111111111111111111", "positions_angstrom": [[3.377, 3.662, 5.731], [4.443, 4.417, 6.715], [7.325, 6.808, 8.798], [3.695, 8.01, 12.956], [0.998, 5.657, 11.11], [3.971, 4.123, 12.752], [4.053, 10.207, 8.18], [3.452, 9.07, 7.177], [10.32, 10.194, 5.545], [0.429, 7.787, 6.828], [9.6, 4.135, 7.043], [6.64, 9.293, 12.819], [4.873, 0.284, 9.417], [0.727, 4.237, 5.088], [7.412, 1.798, 12.865], [5.234, 1.844, 9.206], [1.304, 7.261, 11.169], [1.226, 7.245, 8.177], [0.24, 4.218, 8.161], [6.161, 2.628, 12.333], [5.361, 7.169, 6.66], [0.87, 9.965, 8.0], [9.397, 2.346, 5.054], [9.927, 7.118, 13.388], [0.981, 1.11, 9.796], [4.699, 8.564, 6.273], [9.064, 0.022, 9.43], [9.644, 3.925, 5.456], [10.428, 0.563, 8.675], [2.842, 7.596, 11.596], [8.17, 8.188, 9.041], [4.219, 6.012, 6.592], [7.773, 5.666, 7.687], [6.551, 6.678, 5.668], [2.37, 1.24, 10.633], [5.22, 4.165, 10.488], [10.322, 3.769, 9.633], [0.819, 9.331, 6.5], [2.79, 8.943, 13.89], [2.749, 7.837, 8.015], [1.814, 3.294, 5.934], [7.624, 9.229, 11.509], [3.667, 0.233, 10.544], [7.166, 8.621, 14.22], [8.626, 1.505, 11.825], [5.438, 4.053, 12.077], [6.019, 4.172, 6.323], [0.948, 5.666, 8.273], [7.83, 9.543, 9.901], [6.316, 10.079, 9.564], [9.992, 1.498, 7.422], [0.315, 7.907, 12.278], [1.41, 1.772, 5.524], [4.382, 3.166, 9.559], [2.364, 9.515, 6.049], [7.235, 5.285, 6.178], [6.483, 5.196, 12.533], [2.992, 2.716, 10.284], [0.876, 7.793, 9.689], [10.49, 4.404, 11.132], [7.801, 5.745, 11.756], [4.112, 3.984, 8.24], [5.928, 7.349, 8.188], [10.37, 1.303, 5.84], [7.296, 6.168, 10.275], [1.916, 1.212, 12.189], [1.483, 3.366, 7.532], [9.835, 7.729, 14.913], [6.743, 0.382, 13.367], [8.95, 4.624, 11.576], [0.643, 3.338, 12.159], [8.346, 4.826, 5.061], [2.428, 0.396, 16.274], [3.79, 5.12, 21.882], [10.788, -0.131, 21.879], [8.987, 3.751, 19.832], [7.288, 7.647, 21.692], [5.451, 1.249, 20.046], [3.755, 9.509, 18.221], [3.774, 8.012, 19.602], [5.534, 6.536, 20.036], [2.141, 1.263, 19.876], [8.474, 6.881, 12.671], [10.789, 3.646, 23.268], [1.922, 9.006, 19.77], [9.038, 2.352, 23.639], [9.101, 6.486, 20.009], [2.039, 0.983, 22.161], [3.77, 6.647, 18.17], [5.538, 7.605, 23.647], [3.79, 3.645, 23.264], [2.01, 5.768, 16.237], [5.541, 0.982, 22.162], [10.754, 9.331, 17.911], [1.88, 6.511, 19.967], [10.499, 6.598, 17.776], [3.788, 2.394, 21.678], [8.991, 5.123, 18.356], [5.699, 9.002, 19.7], [2.043, 4.792, 23.698], [3.789, -0.133, 21.876], [9.039, 6.238, 22.179], [2.038, 2.352, 23.632], [5.479, 0.024, 16.203], [2.077, 5.241, 18.402], [9.039, 10.049, 23.695], [10.79, 5.122, 21.886], [7.327, 7.794, 19.56], [10.788, 8.902, 23.274], [1.916, -0.021, 18.232], [5.615, 3.815, 19.68], [5.539, 2.351, 23.634], [10.782, 2.398, 21.68], [5.445, 5.365, 18.263], [5.54, 4.791, 23.697], [10.719, 7.913, 19.482], [10.78, 7.649, 21.693], [9.036, 7.606, 23.654], [7.308, 6.356, 18.157], [7.288, 2.395, 21.679], [7.416, 9.224, 17.576], [9.038, 0.985, 22.164], [7.268, 2.603, 19.621], [5.541, 6.234, 22.175], [7.29, 3.644, 23.267], [10.512, 10.386, 13.744], [0.175, 5.691, 13.778], [9.112, 4.657, 16.191], [5.551, -0.01, 18.346], [3.789, 8.9, 23.271], [7.291, 5.12, 21.884], [2.04, 10.048, 23.692], [10.838, 2.682, 19.588], [5.538, 10.047, 23.693], [2.036, 7.606, 23.646], [9.041, 4.793, 23.699], [9.1, 0.096, 18.302], [3.836, 2.718, 19.562], [7.289, 8.9, 23.273], [2.1, 3.791, 19.898], [2.039, 6.235, 22.176], [7.29, -0.133, 21.879], [3.787, 7.645, 21.69], [10.737, 1.356, 18.078], [8.6, 0.874, 16.153], [3.627, 1.221, 14.036], [4.174, 1.589, 17.862], [8.963, 9.04, 19.683], [7.287, 9.918, 15.669], [2.582, 2.88, 13.384], [9.083, 1.233, 20.03], [10.857, 4.14, 18.156], [5.139, 8.73, 12.51], [7.262, 1.17, 18.26], [10.563, 6.031, 15.757], [8.388, 2.536, 14.017], [5.449, 5.555, 16.258], [6.044, 2.651, 15.413], [10.201, 1.717, 13.044], [4.325, 1.734, 15.852], [1.878, 0.083, 14.4], [7.424, 3.738, 17.797], [1.044, 2.213, 14.474], [7.889, 2.915, 15.991], [3.795, 5.471, 15.316], [3.311, 3.532, 15.227], [4.012, 6.667, 13.803], [3.726, 4.138, 18.019]]}, "run_times": ["melt and quench of 2 cells with the learned potential PET-MAD, 64 runs (168 atoms): 2,210 to 6,397 s each on 4 vCPUs (AMD EPYC, Intel Xeon).", "r²SCAN relaxation, 126 runs (168 atoms): 108 to 1,826 s each on 16 vCPUs (AMD EPYC, Intel Xeon).", "HSE06 single point, 4 runs (168 atoms): 455 to 894 s each on 16 vCPUs (AMD EPYC, Intel Xeon)."]}